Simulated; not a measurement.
{"film": "amorphous WO₃", "guest": "K", "charge": "+1", "method": "Plane-wave PAW DFT in our DFT code, at Γ, in fixed periodic cells with one added atom of the guest. Many starts were proposed by a learned potential, and r²SCAN found every structure here, with a cutoff of 330 eV, coarse grids and a held total spin. Energies are single points at those structures, with a free spin and the program's search for lower electronic states, in r²SCAN, r²SCAN+rVV10 and PBEsol at 570 eV, and in HSE06 and DD-PBE0 at 510 eV. (The cutoffs are smooth, and the program's warnings quote their upper ends, 10% higher.) Another method may prefer another site, spin or path than r²SCAN's. DD-PBE0 is PBE0 with 1/ε∞ of exact exchange, here 0.29. A full shell with a wide gap was tested for a magnetic state only in r²SCAN. There is no spin–orbit coupling, and no thermal or zero-point term. A cell's highest filled and lowest empty Kohn–Sham levels are given where they lie at the guest, shifted for its images, which can put them outside the gap.", "cells": "The film is modelled by 6 periodic cells, with no surface, which were chosen from 7 for a low energy and a wide gap. First the learned potential PET-MAD-S 1.6 quenched them from the melt at a median rate of about 70 K/ps, with springs to keep hot anions from pairing. r²SCAN, in an earlier build of our DFT code, then aged each by keeping whichever of over 100 local disturbances lowered it, and r²SCAN+rVV10 relaxed it to zero stress. The cells that are wide enough to use are open ones, with large voids and many terminal O. This record uses 2 of them.", "check_against_measurements": "This film and charge haven't been checked. In the method's main check, which it missed, singly charged ions' barriers in SiO₂ and As₂Se₃ were about a quarter too low. Six looser comparisons were from 56% too low to 31% too high, and four disputed or doubtful measurements were missed by factors of 2 to 9.", "known_errors": "Cells' barriers scatter by a median 21% of their mean. A missed chain leaves a barrier too high, and a missed site too low. Searched twice as hard from another seed, 11 barriers under 2.8 eV moved by a mean of 7% (37% at worst). Higher ones are usually too high: 11 moved by a mean of 12% (39% at worst), mostly downwards. The RPA, at r²SCAN's structures, differed from 113 full shells' barriers by a mean of 4%, and VASP's r²SCAN from 14 barriers by 1%. In cells four times as large, 9 barriers at charge +1 moved by a mean of 1.4%, and 3 other saddles weren't found again. Real films have rarer and deeper traps, and other defects, than a few small cells do.", "film_alone": {"atoms_in_a_cell": {"O": 81, "W": 27}, "density_g_per_cm3": 5.0, "gap_at_Γ_eV": {"r²SCAN": 2.71, "r²SCAN+rVV10": 2.71, "PBEsol": 2.35, "HSE06": 3.7, "DD-PBE0": 4.81}}, "definitions": "A cell's barrier is the highest top on the lowest chain of hops found that takes the guest from its lowest site to a site at least 10 Å away, and counts from the lowest site. The search, in r²SCAN, pulled the guest from the low sites in many directions, ran elastic bands between some of them, converged the saddles that mattered, and relaxed to both sides of each. The other methods were run only at the first site and r²SCAN's one or two highest tops, so they can miss their own highest. It's that atom's own barrier, with no field and no other defect. The charge is the whole cell's, and the barrier has no correction for its images. The film's strain energy is that of its atoms as they stand, with the guest taken away, over the untouched film. Its lasting change compares the last site with the first, each emptied and relaxed. Two of the film's atoms count as bonded up to 0.33 Å over their covalent radii's sum, unless both are Si, Ge, B or P and they share two or more N, O or C neighbours. A bond is listed as broken or made only if their distance also changes by over 0.5 Å, and a metal's contacts with metals, Si or Ge aren't listed.", "this_charge's_mean_energy_over_the_stablest_at_mid-gap_eV": {"r²SCAN": 0.0, "HSE06": 0.0}, "mean_barrier_eV": {"r²SCAN": 0.67, "r²SCAN+rVV10": 0.64, "PBEsol": 0.62, "HSE06": 0.69, "DD-PBE0": 0.69}, "methods_spread_percent_of_r²SCAN's": 10, "methods_agree_on_the_cells'_order": true, "rates": {"about": "log₁₀ of the rate a second of such a move, from each method's mean barrier, with an assumed prefactor of 10¹³ a second, no field, and the film and the charge unchanged. An error of 0.2 eV is 1.5 powers of ten at 400 °C.", "100 °C": {"r²SCAN": 4.0, "r²SCAN+rVV10": 4.4, "PBEsol": 4.6, "HSE06": 3.7, "DD-PBE0": 3.7, "r²SCAN's_slowest_and_fastest_cells": [1.8, 6.2]}, "400 °C": {"r²SCAN": 8.0, "r²SCAN+rVV10": 8.2, "PBEsol": 8.4, "HSE06": 7.8, "DD-PBE0": 7.8, "r²SCAN's_slowest_and_fastest_cells": [6.8, 9.2]}}, "by_cell": {"cell 1": {"search": "135 pulls and 3 bands met 41 sites and 12 converged saddles, in 4,861 force calls, of which the last 3,799 gained little or nothing.", "barrier_eV": {"r²SCAN": 0.83, "r²SCAN+rVV10": 0.8, "PBEsol": 0.76, "HSE06": 0.86, "DD-PBE0": 0.85}, "r²SCAN": {"lowest_site": {"film's_bonds_changed": "none", "neighbours_Å": "O 2.58, O 2.64, O 2.77, O 3.15", "guest's_Bader_charge_e": 0.94, "cell's_moment_μB": 0, "film's_strain_energy_eV": 0.15, "atoms_within_3.6_Å_of_the_guest_xyz": "O -0.90 1.64 1.77; O -0.43 -2.48 -0.81; O -2.13 1.41 -1.08; O -2.56 -0.96 1.56"}, "highest_top": {"distance_from_the_lowest_site_Å": 4.7, "film's_bonds_changed_since_then": "none", "neighbours_Å": "O 2.45, O 2.62, O 2.72, O 2.74", "guest's_Bader_charge_e": 0.92, "cell's_moment_μB": 0, "film's_strain_energy_eV": 0.39, "atoms_within_3.6_Å_of_the_guest_xyz": "O -0.49 -0.09 -2.40; O 1.91 -0.03 1.80; O -1.35 2.32 0.42; O -0.53 0.82 2.56; O 2.24 2.32 -0.97; W 1.02 -0.09 3.25"}, "hops": [{"top_eV": 0.83, "neighbours_at_the_top_Å": "O 2.45, O 2.62, O 2.72, O 2.74", "next_site_eV": 0.32, "neighbours_there_Å": "O 2.68, O 2.71, O 2.79, O 2.88", "guest_moves_Å": 7.6, "film's_largest_move_Å": 0.2, "lesser_sites_passed": 1}, {"top_eV": 0.53, "neighbours_at_the_top_Å": "O 2.62, O 2.70", "next_site_eV": 0.0, "neighbours_there_Å": "O 2.58, O 2.64, O 2.77, O 3.15", "guest_moves_Å": 5.0, "film's_largest_move_Å": 0.2}], "film's_bonds_changed_at_the_end": "none", "lasting_change_in_the_film_eV": 0.0}}, "cell 2": {"search": "153 pulls and 5 bands met 28 sites and 16 converged saddles, in 6,025 force calls, of which the last 3,865 gained little or nothing.", "barrier_eV": {"r²SCAN": 0.51, "r²SCAN+rVV10": 0.48, "PBEsol": 0.49, "HSE06": 0.53, "DD-PBE0": 0.53}, "r²SCAN": {"lowest_site": {"film's_bonds_changed": "none", "neighbours_Å": "O 2.69, O 2.80, O 2.91, O 2.96", "guest's_Bader_charge_e": 0.95, "cell's_moment_μB": 0, "film's_strain_energy_eV": 0.15, "atoms_within_3.6_Å_of_the_guest_xyz": "O 1.34 -1.78 1.50; O 1.71 2.00 0.96; O -1.22 -2.52 0.80; O 2.09 0.35 -2.07"}, "highest_top": {"distance_from_the_lowest_site_Å": 8.0, "film's_bonds_changed_since_then": "none", "neighbours_Å": "O 2.76, O 2.86, O 3.19, O 3.27", "guest's_Bader_charge_e": 0.96, "cell's_moment_μB": 0, "film's_strain_energy_eV": 0.17, "atoms_within_3.6_Å_of_the_guest_xyz": "O -1.78 0.10 -2.11; O 0.65 -1.02 -2.59; O -0.34 -3.17 -0.06; O -1.23 0.86 2.90; O -1.85 2.79 1.00"}, "hops": [{"top_eV": 0.41, "neighbours_at_the_top_Å": "O 2.73, O 2.84, O 2.88", "next_site_eV": 0.3, "neighbours_there_Å": "O 2.73, O 2.87, O 2.88", "guest_moves_Å": 4.8, "film's_largest_move_Å": 2.4, "lesser_sites_passed": 2}, {"top_eV": 0.45, "neighbours_at_the_top_Å": "O 2.76, O 2.82, O 2.88, O 2.98, O 3.10", "next_site_eV": 0.24, "neighbours_there_Å": "O 2.69, O 2.78, O 2.78, O 3.12, O 3.24", "guest_moves_Å": 3.8, "film's_largest_move_Å": 1.8, "lesser_sites_passed": 1}, {"top_eV": 0.4, "top_is": "the highest point of a pull or a band, as no saddle converged", "neighbours_at_the_top_Å": "O 2.68, O 2.88, O 2.89, O 3.22", "next_site_eV": 0.26, "neighbours_there_Å": "O 2.68, O 2.77, O 2.84", "guest_moves_Å": 2.8, "film's_largest_move_Å": 1.9}, {"top_eV": 0.38, "neighbours_at_the_top_Å": "O 2.66, O 2.81", "next_site_eV": 0.29, "neighbours_there_Å": "O 2.73, O 2.82, O 2.84, O 2.85", "guest_moves_Å": 3.0, "film's_largest_move_Å": 0.8}, {"top_eV": 0.51, "neighbours_at_the_top_Å": "O 2.76, O 2.86, O 3.19, O 3.27", "next_site_eV": 0.32, "neighbours_there_Å": "O 2.71, O 2.72, O 2.91, O 2.93, O 3.15", "guest_moves_Å": 4.1, "film's_largest_move_Å": 0.3, "lesser_sites_passed": 1}, {"top_eV": 0.45, "neighbours_at_the_top_Å": "O 2.68, O 2.71, O 2.85, O 3.15", "next_site_eV": 0.24, "neighbours_there_Å": "O 2.69, O 2.78, O 2.78, O 3.12, O 3.24", "guest_moves_Å": 3.8, "film's_largest_move_Å": 2.0}], "film's_bonds_changed_at_the_end": "none", "lasting_change_in_the_film_eV": 0.0}}}, "run_times": ["further relaxations at one charge, in r²SCAN at the searches' cutoff, in our DFT code, 2 runs (109 atoms): 1,771 to 5,703 s each on 8 vCPUs (AMD EPYC, Intel Xeon).", "a stretch of the search for hops, in r²SCAN at the searches' cutoff, in our DFT code, 4 runs (109 atoms): 2,352 to 7,477 s each on 16 vCPUs (AMD EPYC, Intel Xeon, Intel Xeon 6975P-C).", "single points in r²SCAN, with the search for lower states, in our DFT code, 5 runs (108 to 109 atoms): 269 to 1,010 s each on 8 vCPUs (AMD EPYC, Intel Xeon).", "single points in r²SCAN, then r²SCAN+rVV10, then PBEsol, with the search for lower states, in our DFT code, 5 runs (109 atoms): 218 to 312 s each on 8 vCPUs (Intel Xeon).", "single points in HSE06, then DD-PBE0, with the search for lower states, in our DFT code, 4 runs (109 atoms): 252 to 1,162 s each on 16 vCPUs (AMD EPYC, Intel Xeon).", "relaxations of the film with the guest taken out, in r²SCAN at the searches' cutoff, in our DFT code, 2 runs (108 atoms): 420 to 500 s each on 4 vCPUs (Intel Xeon).", "single points in HSE06, then DD-PBE0, with the search for lower states, in our DFT code (109 atoms): 30 s on one H100."]}